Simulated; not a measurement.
{"material": "amorphous Nd₀.₆Ti₀.₄O₁.₇ on GaN", "family": "amorphous insulators on GaN and silicon carbide", "design": {"channel": "GaN", "host": "Nd", "guest": "Ti", "share": 0.4, "nitrogen": 0}, "what": "one periodic stack of amorphous Nd₀.₆Ti₀.₄O₁.₇ and GaN(0001), with two interfaces", "formula": "Ga120Nd24Ti16H18N120O77", "method": "Quenched from the melt with the learned potential PET-MAD, and partly relaxed in r²SCAN (our DFT code) with the channel's inner planes held. The barriers use this stack's line-up, HSE06 edges for the channel, and dielectric-dependent PBE0 edges for the vibrating glass. The channel is two mirrored halves, whose backs are capped with hydrogen and face each other across a gap.", "check_against_measurements": {"summary": "Barriers for holes were compared with 18 photoemission values from three groups, mostly of simple oxides on GaN. A change of insulator within one group's values was 0.63 eV off, against 1.03 eV for predicting no change, but among the metal oxides alone it was hardly better than predicting no change. Barriers for electrons failed the same check (1.6 eV off, no better than no change), and oxynitrides, the interface's own dipole and the other properties are unchecked.", "properties": {"barrier for holes": {"bar": "missed, with an error in a change of 0.63 eV, where 0.5 was allowed and predicting no change gives 1.03", "least_change_taken_as_resolved": "0.65 eV"}}, "failed": {"barrier for electrons": "an error in a change of 1.63 eV, against a bar of 0.50 and 1.60 for predicting no change"}}, "known_limit": "Against 12 measured cases on GaN and SiC, ten of this method's conduction edges were within about 0.8 eV, as often high as low. MgO's was about 3 eV too low, and that of an oxide of Al and Ti 1.5 eV too high. So a change in the barrier for electrons between insulators was no better than predicting none. Where our DFT code holds a lanthanide's 4f shell in the core, it uses pslibrary's PAW files with an added f projector. That projector was set by agreement with VASP, so a repeat in VASP isn't wholly independent.", "caveats": ["The learned potential treated Nd as La. DFT has Nd with its 4f shell in the core, so the edges leave out any 4f levels.", "By our own rule, a cell is partly crystallised if its cations' strongest Bragg peak is over half a perfect crystal's. Glassy ones have 0.15 to 0.4 of it, and some lie between.", "The hybrid's gaps of these glasses can miss those of real films by about 2 eV either way. Silica's is 9.9 eV against a measured 8.9 (Afanas'ev and Stesmans, 2000), and MgO's barriers on GaN are 2.3 eV for holes and 0.1 for electrons, against a measured 1.2 and 2.8 (Supardan and colleagues, 2019)."], "quench_ps": 13.8, "partly_crystallised": false, "strongest_bragg_peak_of_the_cations": 0.252, "barriers_ev": {"electrons": 1.61, "holes": 0.429}, "r2scan_gap_at_one_k_point_ev": 2.304, "largest_force_left_ev_angstrom": 0.277, "structure_from_learned_potential": {"lattice_angstrom": [[9.567, 5.524, 0.0], [-9.567, 5.524, 0.0], [0.0, 0.0, 47.491]], "sites_fractional": [["Ga", 0.0083, 0.4976, 0.5903], ["Ga", 0.1666, 0.8382, 0.5924], ["Ga", 0.9984, 0.9958, 0.582], ["Ga", 0.1613, 0.3178, 0.591], ["Ga", 0.332, 0.6684, 0.5911], ["Ga", 0.3382, 0.1654, 0.5892], ["Ga", 0.4956, 0.4962, 0.5921], ["Ga", 0.6662, 0.8304, 0.5892], ["Ga", 0.5018, 0.9979, 0.5917], ["Ga", 0.6638, 0.3294, 0.59], ["Ga", 0.8318, 0.6587, 0.5919], ["Ga", 0.8344, 0.1672, 0.591], ["N", 0.1669, 0.6716, 0.5775], ["N", 0.3369, 0.9978, 0.5774], ["N", 0.1684, 0.159, 0.5754], ["N", 0.3277, 0.495, 0.5789], ["N", 0.5004, 0.8315, 0.577], ["N", 0.5008, 0.3356, 0.5764], ["N", 0.6649, 0.6619, 0.5782], ["N", 0.8329, 0.9993, 0.5764], ["N", 0.6662, 0.1635, 0.5773], ["N", 0.8363, 0.4948, 0.5778], ["N", 0.9962, 0.8271, 0.5771], ["N", 0.0008, 0.3271, 0.5767], ["Ga", 0.1669, 0.6675, 0.5364], ["Ga", 0.3341, 0.9993, 0.5363], ["Ga", 0.1689, 0.1681, 0.5345], ["Ga", 0.333, 0.4997, 0.5369], ["Ga", 0.4993, 0.8332, 0.536], ["Ga", 0.5007, 0.3345, 0.5357], ["Ga", 0.6662, 0.6652, 0.5365], ["Ga", 0.8315, 0.0004, 0.5348], ["Ga", 0.6661, 0.1661, 0.5362], ["Ga", 0.8339, 0.499, 0.5365], ["Ga", 0.9998, 0.83, 0.5353], ["Ga", 0.0, 0.3326, 0.536], ["N", 0.0, 0.5, 0.5226], ["N", 0.1667, 0.8333, 0.5226], ["N", 0.0, 0.0, 0.5226], ["N", 0.1667, 0.3333, 0.5226], ["N", 0.3333, 0.6667, 0.5226], ["N", 0.3333, 0.1667, 0.5226], ["N", 0.5, 0.5, 0.5226], ["N", 0.6667, 0.8333, 0.5226], ["N", 0.5, 0.0, 0.5226], ["N", 0.6667, 0.3333, 0.5226], ["N", 0.8333, 0.6667, 0.5226], ["N", 0.8333, 0.1667, 0.5226], ["Ga", 0.0, 0.5, 0.4814], ["Ga", 0.1667, 0.8333, 0.4814], ["Ga", 0.0, 0.0, 0.4814], ["Ga", 0.1667, 0.3333, 0.4814], ["Ga", 0.3333, 0.6667, 0.4814], ["Ga", 0.3333, 0.1667, 0.4814], ["Ga", 0.5, 0.5, 0.4814], ["Ga", 0.6667, 0.8333, 0.4814], ["Ga", 0.5, 0.0, 0.4814], ["Ga", 0.6667, 0.3333, 0.4814], ["Ga", 0.8333, 0.6667, 0.4814], ["Ga", 0.8333, 0.1667, 0.4814], ["N", 0.1667, 0.6667, 0.4679], ["N", 0.3333, 1.0, 0.4679], ["N", 0.1667, 0.1667, 0.4679], ["N", 0.3333, 0.5, 0.4679], ["N", 0.5, 0.8333, 0.4679], ["N", 0.5, 0.3333, 0.4679], ["N", 0.6667, 0.6667, 0.4679], ["N", 0.8333, 1.0, 0.4679], ["N", 0.6667, 0.1667, 0.4679], ["N", 0.8333, 0.5, 0.4679], ["N", 0.0, 0.8333, 0.4679], ["N", 1.0, 0.3333, 0.4679], ["Ga", 0.1667, 0.6667, 0.4267], ["Ga", 0.3333, 1.0, 0.4267], ["Ga", 0.1667, 0.1667, 0.4267], ["Ga", 0.3333, 0.5, 0.4267], ["Ga", 0.5, 0.8333, 0.4267], ["Ga", 0.5, 0.3333, 0.4267], ["Ga", 0.6667, 0.6667, 0.4267], ["Ga", 0.8333, 1.0, 0.4267], ["Ga", 0.6667, 0.1667, 0.4267], ["Ga", 0.8333, 0.5, 0.4267], ["Ga", 0.0, 0.8333, 0.4267], ["Ga", 1.0, 0.3333, 0.4267], ["N", 0.0, 0.5, 0.4133], ["N", 0.1667, 0.8333, 0.4133], ["N", 0.0, 0.0, 0.4133], ["N", 0.1667, 0.3333, 0.4133], ["N", 0.3333, 0.6667, 0.4133], ["N", 0.3333, 0.1667, 0.4133], ["N", 0.5, 0.5, 0.4133], ["N", 0.6667, 0.8333, 0.4133], ["N", 0.5, 0.0, 0.4133], ["N", 0.6667, 0.3333, 0.4133], ["N", 0.8333, 0.6667, 0.4133], ["N", 0.8333, 0.1667, 0.4133], ["Ga", 0.0, 0.5, 0.372], ["Ga", 0.1667, 0.8333, 0.372], ["Ga", 0.0, 0.0, 0.372], ["Ga", 0.1667, 0.3333, 0.372], ["Ga", 0.3333, 0.6667, 0.372], ["Ga", 0.3333, 0.1667, 0.372], ["Ga", 0.5, 0.5, 0.372], ["Ga", 0.6667, 0.8333, 0.372], ["Ga", 0.5, 0.0, 0.372], ["Ga", 0.6667, 0.3333, 0.372], ["Ga", 0.8333, 0.6667, 0.372], ["Ga", 0.8333, 0.1667, 0.372], ["N", 0.1667, 0.6667, 0.3586], ["N", 0.3333, 1.0, 0.3586], ["N", 0.1667, 0.1667, 0.3586], ["N", 0.3333, 0.5, 0.3586], ["N", 0.5, 0.8333, 0.3586], ["N", 0.5, 0.3333, 0.3586], ["N", 0.6667, 0.6667, 0.3586], ["N", 0.8333, 1.0, 0.3586], ["N", 0.6667, 0.1667, 0.3586], ["N", 0.8333, 0.5, 0.3586], ["N", 0.0, 0.8333, 0.3586], ["N", 1.0, 0.3333, 0.3586], ["H", 0.3333, 1.0, 0.3371], ["H", 0.1667, 0.1667, 0.3371], ["H", 0.3333, 0.5, 0.3371], ["H", 0.5, 0.8333, 0.3371], ["H", 0.6667, 0.6667, 0.3371], ["H", 0.6667, 0.1667, 0.3371], ["H", 0.8333, 0.5, 0.3371], ["H", 0.0, 0.8333, 0.3371], ["H", 1.0, 0.3333, 0.3371], ["Ga", 0.9975, 0.4943, 0.0017], ["Ga", 0.1683, 0.8318, 0.9972], ["Ga", 0.9933, 0.9943, 0.0008], ["Ga", 0.1584, 0.3239, 0.9989], ["Ga", 0.3293, 0.6643, 0.0097], ["Ga", 0.3356, 0.1728, 0.9986], ["Ga", 0.5018, 0.5004, 0.0086], ["Ga", 0.6563, 0.8255, 0.0002], ["Ga", 0.499, 0.0048, 0.9992], ["Ga", 0.669, 0.333, 0.9976], ["Ga", 0.8311, 0.6633, 0.9966], ["Ga", 0.832, 0.1665, 0.9992], ["N", 0.1627, 0.6645, 0.0146], ["N", 0.3307, 0.0024, 0.012], ["N", 0.1644, 0.1628, 0.0133], ["N", 0.3292, 0.4945, 0.013], ["N", 0.495, 0.8342, 0.0145], ["N", 0.5028, 0.3336, 0.0142], ["N", 0.6695, 0.6665, 0.0145], ["N", 0.824, 0.9949, 0.0129], ["N", 0.6661, 0.1676, 0.0132], ["N", 0.8321, 0.4996, 0.0126], ["N", 0.9989, 0.8276, 0.012], ["N", 0.999, 0.3293, 0.0146], ["Ga", 0.1632, 0.667, 0.0559], ["Ga", 0.3326, 1.0, 0.0537], ["Ga", 0.1665, 0.1656, 0.0543], ["Ga", 0.331, 0.4969, 0.0566], ["Ga", 0.5023, 0.8367, 0.0559], ["Ga", 0.5007, 0.3303, 0.0555], ["Ga", 0.6704, 0.6692, 0.0556], ["Ga", 0.8328, 0.0005, 0.0543], ["Ga", 0.6673, 0.1674, 0.0542], ["Ga", 0.8321, 0.5, 0.0539], ["Ga", 0.9999, 0.8321, 0.0536], ["Ga", 0.9994, 0.3322, 0.055], ["N", 0.0, 0.5, 0.0682], ["N", 0.1667, 0.8333, 0.0682], ["N", 0.0, 0.0, 0.0682], ["N", 0.1667, 0.3333, 0.0682], ["N", 0.3333, 0.6667, 0.0682], ["N", 0.3333, 0.1667, 0.0682], ["N", 0.5, 0.5, 0.0682], ["N", 0.6667, 0.8333, 0.0682], ["N", 0.5, 0.0, 0.0682], ["N", 0.6667, 0.3333, 0.0682], ["N", 0.8333, 0.6667, 0.0682], ["N", 0.8333, 0.1667, 0.0682], ["Ga", 0.0, 0.5, 0.1094], ["Ga", 0.1667, 0.8333, 0.1094], ["Ga", 0.0, 0.0, 0.1094], ["Ga", 0.1667, 0.3333, 0.1094], ["Ga", 0.3333, 0.6667, 0.1094], ["Ga", 0.3333, 0.1667, 0.1094], ["Ga", 0.5, 0.5, 0.1094], ["Ga", 0.6667, 0.8333, 0.1094], ["Ga", 0.5, 0.0, 0.1094], ["Ga", 0.6667, 0.3333, 0.1094], ["Ga", 0.8333, 0.6667, 0.1094], ["Ga", 0.8333, 0.1667, 0.1094], ["N", 0.1667, 0.6667, 0.1229], ["N", 0.3333, 1.0, 0.1229], ["N", 0.1667, 0.1667, 0.1229], ["N", 0.3333, 0.5, 0.1229], ["N", 0.5, 0.8333, 0.1229], ["N", 0.5, 0.3333, 0.1229], ["N", 0.6667, 0.6667, 0.1229], ["N", 0.8333, 1.0, 0.1229], ["N", 0.6667, 0.1667, 0.1229], ["N", 0.8333, 0.5, 0.1229], ["N", 0.0, 0.8333, 0.1229], ["N", 1.0, 0.3333, 0.1229], ["Ga", 0.1667, 0.6667, 0.1641], ["Ga", 0.3333, 1.0, 0.1641], ["Ga", 0.1667, 0.1667, 0.1641], ["Ga", 0.3333, 0.5, 0.1641], ["Ga", 0.5, 0.8333, 0.1641], ["Ga", 0.5, 0.3333, 0.1641], ["Ga", 0.6667, 0.6667, 0.1641], ["Ga", 0.8333, 1.0, 0.1641], ["Ga", 0.6667, 0.1667, 0.1641], ["Ga", 0.8333, 0.5, 0.1641], ["Ga", 0.0, 0.8333, 0.1641], ["Ga", 1.0, 0.3333, 0.1641], ["N", 0.0, 0.5, 0.1775], ["N", 0.1667, 0.8333, 0.1775], ["N", 0.0, 0.0, 0.1775], ["N", 0.1667, 0.3333, 0.1775], ["N", 0.3333, 0.6667, 0.1775], ["N", 0.3333, 0.1667, 0.1775], ["N", 0.5, 0.5, 0.1775], ["N", 0.6667, 0.8333, 0.1775], ["N", 0.5, 0.0, 0.1775], ["N", 0.6667, 0.3333, 0.1775], ["N", 0.8333, 0.6667, 0.1775], ["N", 0.8333, 0.1667, 0.1775], ["Ga", 0.0, 0.5, 0.2187], ["Ga", 0.1667, 0.8333, 0.2187], ["Ga", 0.0, 0.0, 0.2187], ["Ga", 0.1667, 0.3333, 0.2187], ["Ga", 0.3333, 0.6667, 0.2187], ["Ga", 0.3333, 0.1667, 0.2187], ["Ga", 0.5, 0.5, 0.2187], ["Ga", 0.6667, 0.8333, 0.2187], ["Ga", 0.5, 0.0, 0.2187], ["Ga", 0.6667, 0.3333, 0.2187], ["Ga", 0.8333, 0.6667, 0.2187], ["Ga", 0.8333, 0.1667, 0.2187], ["N", 0.1667, 0.6667, 0.2322], ["N", 0.3333, 1.0, 0.2322], ["N", 0.1667, 0.1667, 0.2322], ["N", 0.3333, 0.5, 0.2322], ["N", 0.5, 0.8333, 0.2322], ["N", 0.5, 0.3333, 0.2322], ["N", 0.6667, 0.6667, 0.2322], ["N", 0.8333, 1.0, 0.2322], ["N", 0.6667, 0.1667, 0.2322], ["N", 0.8333, 0.5, 0.2322], ["N", 0.0, 0.8333, 0.2322], ["N", 1.0, 0.3333, 0.2322], ["H", 0.3333, 1.0, 0.2537], ["H", 0.1667, 0.1667, 0.2537], ["H", 0.3333, 0.5, 0.2537], ["H", 0.5, 0.8333, 0.2537], ["H", 0.6667, 0.6667, 0.2537], ["H", 0.6667, 0.1667, 0.2537], ["H", 0.8333, 0.5, 0.2537], ["H", 0.0, 0.8333, 0.2537], ["H", 1.0, 0.3333, 0.2537], ["Nd", 0.0024, 0.6523, 0.931], ["Ti", 0.899, 0.2229, 0.6954], ["O", 0.5972, 0.7613, 0.9644], ["Ti", 0.4988, 0.3331, 0.648], ["O", 0.6423, 0.321, 0.6287], ["O", 0.7225, 0.6002, 0.8764], ["O", 0.0363, 0.4818, 0.6279], ["O", 0.3728, 0.4151, 0.7332], ["Ti", 0.4949, 0.7813, 0.7073], ["Ti", 0.5456, 0.5696, 0.7404], ["O", 0.8294, 0.1361, 0.7286], ["O", 0.6513, 0.9078, 0.6817], ["O", 0.4438, 0.9234, 0.7093], ["O", 0.1709, 0.8848, 0.63], ["O", 0.5233, 0.2469, 0.905], ["O", 0.3536, 0.6523, 0.6878], ["Nd", 0.5754, 0.8432, 0.8711], ["O", 0.6499, 0.458, 0.6757], ["O", 0.9175, 0.7655, 0.7342], ["O", 0.627, 0.9262, 0.9166], ["Nd", 0.4127, 0.7791, 0.9401], ["O", 0.8251, 0.9361, 0.8753], ["O", 0.189, 0.5149, 0.9227], ["Ti", 0.0407, 0.7808, 0.7046], ["Ti", 0.0055, 0.3444, 0.9409], ["O", 0.3183, 0.3356, 0.9043], ["O", 0.6297, 0.706, 0.7116], ["O", 0.736, 0.2776, 0.8193], ["O", 0.1111, 0.2304, 0.743], ["O", 0.1836, 0.799, 0.9598], ["Nd", 0.8914, 0.3991, 0.8622], ["O", 0.9872, 0.4358, 0.7625], ["Ti", 0.2626, 0.2235, 0.7532], ["O", 0.8294, 0.6442, 0.63], ["Ti", 0.9719, 0.1177, 0.8788], ["Nd", 0.2915, 0.8252, 0.6601], ["O", 0.4777, 0.6327, 0.9078], ["O", 0.0469, 0.6564, 0.6814], ["O", 0.8125, 0.6547, 0.9577], ["O", 0.6528, 0.2404, 0.7596], ["O", 0.7541, 0.2444, 0.6826], ["Nd", 0.1554, 0.0728, 0.6591], ["O", 0.044, 0.6388, 0.8752], ["O", 0.7177, 0.5367, 0.8171], ["O", 0.0361, 0.459, 0.823], ["O", 0.9925, 0.8492, 0.9126], ["Ti", 0.6123, 0.5535, 0.8454], ["O", 0.5713, 0.6874, 0.8356], ["Nd", 0.1567, 0.1213, 0.934], ["O", 0.935, 0.8427, 0.6813], ["Ti", 0.3223, 0.9366, 0.7346], ["O", 0.4472, 0.1231, 0.8241], ["O", 0.2061, 0.9436, 0.6945], ["O", 0.1371, 0.3069, 0.9606], ["O", 0.5948, 0.6441, 0.7751], ["Ti", 0.9988, 0.0284, 0.7911], ["O", 0.1464, 0.2646, 0.6283], ["O", 0.6331, 0.0997, 0.8683], ["Nd", 0.8593, 0.9369, 0.7187], ["Ti", 0.3036, 0.4959, 0.8983], ["Nd", 0.3674, 0.1731, 0.8696], ["O", 0.0112, 0.4855, 0.9634], ["O", 0.0556, 0.3967, 0.6928], ["Ti", 0.2341, 0.7452, 0.8635], ["O", 0.2083, 0.8997, 0.8562], ["O", 0.9576, 0.1084, 0.6813], ["O", 0.6828, 0.8516, 0.628], ["O", 0.355, 0.2296, 0.9615], ["O", 0.8147, 0.1451, 0.6296], ["O", 0.3639, 0.1338, 0.7386], ["O", 0.434, 0.6965, 0.7417], ["O", 0.9798, 0.1635, 0.9154], ["O", 0.2493, 0.5572, 0.7864], ["Nd", 0.4796, 0.7675, 0.7916], ["O", 0.3278, 0.678, 0.6295], ["Nd", 0.211, 0.3841, 0.8254], ["O", 0.3328, 0.3035, 0.7869], ["O", 0.9725, 0.9853, 0.9628], ["Nd", 0.5634, 0.3283, 0.7913], ["Nd", 0.5382, 0.414, 0.9332], ["O", 0.1463, 0.035, 0.772], ["Nd", 0.84, 0.6988, 0.7789], ["O", 0.8419, 0.9387, 0.7703], ["Nd", 0.1958, 0.4842, 0.734], ["Nd", 0.8584, 0.4641, 0.6556], ["Nd", 0.9624, 0.8159, 0.8654], ["Nd", 0.2154, 0.4646, 0.652], ["O", 0.4856, 0.4853, 0.6324], ["O", 0.3931, 0.2388, 0.6786], ["O", 0.4473, 0.3828, 0.8446], ["Ti", 0.6745, 0.995, 0.6463], ["O", 0.1653, 0.7703, 0.7343], ["O", 0.2661, 0.5442, 0.8639], ["O", 0.3363, 0.784, 0.8302], ["O", 0.1205, 0.0923, 0.8737], ["O", 0.515, 0.9825, 0.6316], ["Ti", 0.0799, 0.5521, 0.7912], ["Nd", 0.5838, 0.2775, 0.7138], ["Nd", 0.235, 0.9216, 0.805], ["O", 0.3812, 0.9153, 0.7694], ["O", 0.0171, 0.1884, 0.8039], ["Nd", 0.7903, 0.8513, 0.9328], ["O", 0.8476, 0.2, 0.9608], ["O", 0.64, 0.9915, 0.8112], ["Ti", 0.606, 0.1089, 0.8315], ["O", 0.3513, 0.1837, 0.6272], ["O", 0.3523, 0.811, 0.8923], ["O", 0.6544, 0.331, 0.9594], ["O", 0.6427, 0.477, 0.7447], ["O", 0.0475, 0.6965, 0.7952], ["Nd", 0.6616, 0.1569, 0.9273], ["O", 0.5063, 0.996, 0.9612], ["Nd", 0.8203, 0.1953, 0.7753], ["O", 0.9976, 0.2669, 0.8594], ["O", 0.9812, 0.8949, 0.816], ["O", 0.893, 0.3667, 0.9128], ["Nd", 0.7007, 0.6895, 0.6609]]}, "structure_after_r2scan": {"lattice_angstrom": [[9.567, 5.524, 0.0], [-9.567, 5.524, 0.0], [0.0, 0.0, 47.491]], "sites_fractional": [["Ga", 0.0093, 0.5, 0.5918], ["Ga", 0.1689, 0.8428, 0.5932], ["Ga", 0.0009, 0.9991, 0.5829], ["Ga", 0.1659, 0.3247, 0.5918], ["Ga", 0.3328, 0.6726, 0.5921], ["Ga", 0.3424, 0.1696, 0.591], ["Ga", 0.4992, 0.5019, 0.5925], ["Ga", 0.6677, 0.8322, 0.5893], ["Ga", 0.5027, 0.0007, 0.5921], ["Ga", 0.6665, 0.3348, 0.5924], ["Ga", 0.8348, 0.6637, 0.5924], ["Ga", 0.8362, 0.1708, 0.5912], ["N", 0.1673, 0.6742, 0.578], ["N", 0.3395, 0.0025, 0.5776], ["N", 0.1717, 0.1635, 0.5765], ["N", 0.3312, 0.5007, 0.579], ["N", 0.5021, 0.8347, 0.5773], ["N", 0.5038, 0.3397, 0.5771], ["N", 0.6681, 0.6655, 0.578], ["N", 0.8345, 0.0021, 0.5767], ["N", 0.6676, 0.1682, 0.5781], ["N", 0.8383, 0.4986, 0.5785], ["N", 0.9989, 0.831, 0.5771], ["N", 0.0034, 0.3309, 0.5772], ["Ga", 0.1666, 0.6678, 0.537], ["Ga", 0.3344, 0.0001, 0.5367], ["Ga", 0.1696, 0.1686, 0.5353], ["Ga", 0.3335, 0.5006, 0.5373], ["Ga", 0.4992, 0.8335, 0.5364], ["Ga", 0.5013, 0.3349, 0.5365], ["Ga", 0.6666, 0.6654, 0.5367], ["Ga", 0.8318, 0.0007, 0.5352], ["Ga", 0.666, 0.1671, 0.5369], ["Ga", 0.834, 0.4991, 0.5372], ["Ga", 0.0, 0.8304, 0.5357], ["Ga", 0.0005, 0.3333, 0.5364], ["N", 0.0, 0.5, 0.5226], ["N", 0.1667, 0.8333, 0.5226], ["N", 0.0, 0.0, 0.5226], ["N", 0.1667, 0.3333, 0.5226], ["N", 0.3333, 0.6667, 0.5226], ["N", 0.3333, 0.1667, 0.5226], ["N", 0.5, 0.5, 0.5226], ["N", 0.6667, 0.8333, 0.5226], ["N", 0.5, 0.0, 0.5226], ["N", 0.6667, 0.3333, 0.5226], ["N", 0.8333, 0.6667, 0.5226], ["N", 0.8333, 0.1667, 0.5226], ["Ga", 0.0, 0.5, 0.4814], ["Ga", 0.1667, 0.8333, 0.4814], ["Ga", 0.0, 0.0, 0.4814], ["Ga", 0.1667, 0.3333, 0.4814], ["Ga", 0.3333, 0.6667, 0.4814], ["Ga", 0.3333, 0.1667, 0.4814], ["Ga", 0.5, 0.5, 0.4814], ["Ga", 0.6667, 0.8333, 0.4814], ["Ga", 0.5, 0.0, 0.4814], ["Ga", 0.6667, 0.3333, 0.4814], ["Ga", 0.8333, 0.6667, 0.4814], ["Ga", 0.8333, 0.1667, 0.4814], ["N", 0.1667, 0.6667, 0.4679], ["N", 0.3333, 1.0, 0.4679], ["N", 0.1667, 0.1667, 0.4679], ["N", 0.3333, 0.5, 0.4679], ["N", 0.5, 0.8333, 0.4679], ["N", 0.5, 0.3333, 0.4679], ["N", 0.6667, 0.6667, 0.4679], ["N", 0.8333, 1.0, 0.4679], ["N", 0.6667, 0.1667, 0.4679], ["N", 0.8333, 0.5, 0.4679], ["N", 0.0, 0.8333, 0.4679], ["N", 1.0, 0.3333, 0.4679], ["Ga", 0.1667, 0.6667, 0.4267], ["Ga", 0.3333, 1.0, 0.4267], ["Ga", 0.1667, 0.1667, 0.4267], ["Ga", 0.3333, 0.5, 0.4267], ["Ga", 0.5, 0.8333, 0.4267], ["Ga", 0.5, 0.3333, 0.4267], ["Ga", 0.6667, 0.6667, 0.4267], ["Ga", 0.8333, 1.0, 0.4267], ["Ga", 0.6667, 0.1667, 0.4267], ["Ga", 0.8333, 0.5, 0.4267], ["Ga", 0.0, 0.8333, 0.4267], ["Ga", 1.0, 0.3333, 0.4267], ["N", 0.0, 0.5, 0.4133], ["N", 0.1667, 0.8333, 0.4133], ["N", 0.0, 0.0, 0.4133], ["N", 0.1667, 0.3333, 0.4133], ["N", 0.3333, 0.6667, 0.4133], ["N", 0.3333, 0.1667, 0.4133], ["N", 0.5, 0.5, 0.4133], ["N", 0.6667, 0.8333, 0.4133], ["N", 0.5, 0.0, 0.4133], ["N", 0.6667, 0.3333, 0.4133], ["N", 0.8333, 0.6667, 0.4133], ["N", 0.8333, 0.1667, 0.4133], ["Ga", 0.0, 0.5, 0.372], ["Ga", 0.1667, 0.8333, 0.372], ["Ga", 0.0, 0.0, 0.372], ["Ga", 0.1667, 0.3333, 0.372], ["Ga", 0.3333, 0.6667, 0.372], ["Ga", 0.3333, 0.1667, 0.372], ["Ga", 0.5, 0.5, 0.372], ["Ga", 0.6667, 0.8333, 0.372], ["Ga", 0.5, 0.0, 0.372], ["Ga", 0.6667, 0.3333, 0.372], ["Ga", 0.8333, 0.6667, 0.372], ["Ga", 0.8333, 0.1667, 0.372], ["N", 0.1667, 0.6667, 0.3586], ["N", 0.3333, 1.0, 0.3586], ["N", 0.1667, 0.1667, 0.3586], ["N", 0.3333, 0.5, 0.3586], ["N", 0.5, 0.8333, 0.3586], ["N", 0.5, 0.3333, 0.3586], ["N", 0.6667, 0.6667, 0.3586], ["N", 0.8333, 1.0, 0.3586], ["N", 0.6667, 0.1667, 0.3586], ["N", 0.8333, 0.5, 0.3586], ["N", 0.0, 0.8333, 0.3586], ["N", 1.0, 0.3333, 0.3586], ["H", 0.3333, 1.0, 0.3371], ["H", 0.1667, 0.1667, 0.3371], ["H", 0.3333, 0.5, 0.3371], ["H", 0.5, 0.8333, 0.3371], ["H", 0.6667, 0.6667, 0.3371], ["H", 0.6667, 0.1667, 0.3371], ["H", 0.8333, 0.5, 0.3371], ["H", 0.0, 0.8333, 0.3371], ["H", 1.0, 0.3333, 0.3371], ["Ga", 0.9988, 0.496, 0.0012], ["Ga", 0.1721, 0.8323, 0.9966], ["Ga", 0.9907, 0.9934, 0.999], ["Ga", 0.159, 0.3247, 0.9985], ["Ga", 0.33, 0.6656, 0.0081], ["Ga", 0.3334, 0.1705, 0.9981], ["Ga", 0.5036, 0.5032, 0.0076], ["Ga", 0.6578, 0.8257, 0.999], ["Ga", 0.5022, 0.007, 0.9978], ["Ga", 0.6696, 0.3322, 0.9974], ["Ga", 0.8334, 0.6626, 0.9957], ["Ga", 0.8332, 0.1689, 0.9982], ["N", 0.1639, 0.6654, 0.0147], ["N", 0.3336, 0.0031, 0.0118], ["N", 0.1623, 0.1616, 0.0128], ["N", 0.3303, 0.4958, 0.013], ["N", 0.4964, 0.835, 0.0138], ["N", 0.5016, 0.3341, 0.0134], ["N", 0.6724, 0.6676, 0.0141], ["N", 0.824, 0.9964, 0.0125], ["N", 0.6678, 0.1682, 0.0132], ["N", 0.8325, 0.4994, 0.0126], ["N", 0.0009, 0.8289, 0.0113], ["N", 0.9999, 0.3306, 0.0143], ["Ga", 0.1637, 0.6671, 0.0556], ["Ga", 0.3331, 0.0001, 0.0533], ["Ga", 0.1659, 0.1652, 0.0538], ["Ga", 0.3309, 0.4972, 0.056], ["Ga", 0.5022, 0.8367, 0.0551], ["Ga", 0.5006, 0.3306, 0.0549], ["Ga", 0.6709, 0.6694, 0.0552], ["Ga", 0.8327, 0.0008, 0.0537], ["Ga", 0.6675, 0.1672, 0.0538], ["Ga", 0.8322, 0.5002, 0.0536], ["Ga", 0.0002, 0.8324, 0.053], ["Ga", 0.9992, 0.3323, 0.0546], ["N", 0.0, 0.5, 0.0682], ["N", 0.1667, 0.8333, 0.0682], ["N", 0.0, 0.0, 0.0682], ["N", 0.1667, 0.3333, 0.0682], ["N", 0.3333, 0.6667, 0.0682], ["N", 0.3333, 0.1667, 0.0682], ["N", 0.5, 0.5, 0.0682], ["N", 0.6667, 0.8333, 0.0682], ["N", 0.5, 0.0, 0.0682], ["N", 0.6667, 0.3333, 0.0682], ["N", 0.8333, 0.6667, 0.0682], ["N", 0.8333, 0.1667, 0.0682], ["Ga", 0.0, 0.5, 0.1094], ["Ga", 0.1667, 0.8333, 0.1094], ["Ga", 0.0, 0.0, 0.1094], ["Ga", 0.1667, 0.3333, 0.1094], ["Ga", 0.3333, 0.6667, 0.1094], ["Ga", 0.3333, 0.1667, 0.1094], ["Ga", 0.5, 0.5, 0.1094], ["Ga", 0.6667, 0.8333, 0.1094], ["Ga", 0.5, 0.0, 0.1094], ["Ga", 0.6667, 0.3333, 0.1094], ["Ga", 0.8333, 0.6667, 0.1094], ["Ga", 0.8333, 0.1667, 0.1094], ["N", 0.1667, 0.6667, 0.1229], ["N", 0.3333, 1.0, 0.1229], ["N", 0.1667, 0.1667, 0.1229], ["N", 0.3333, 0.5, 0.1229], ["N", 0.5, 0.8333, 0.1229], ["N", 0.5, 0.3333, 0.1229], ["N", 0.6667, 0.6667, 0.1229], ["N", 0.8333, 1.0, 0.1229], ["N", 0.6667, 0.1667, 0.1229], ["N", 0.8333, 0.5, 0.1229], ["N", 0.0, 0.8333, 0.1229], ["N", 1.0, 0.3333, 0.1229], ["Ga", 0.1667, 0.6667, 0.1641], ["Ga", 0.3333, 1.0, 0.1641], ["Ga", 0.1667, 0.1667, 0.1641], ["Ga", 0.3333, 0.5, 0.1641], ["Ga", 0.5, 0.8333, 0.1641], ["Ga", 0.5, 0.3333, 0.1641], ["Ga", 0.6667, 0.6667, 0.1641], ["Ga", 0.8333, 1.0, 0.1641], ["Ga", 0.6667, 0.1667, 0.1641], ["Ga", 0.8333, 0.5, 0.1641], ["Ga", 0.0, 0.8333, 0.1641], ["Ga", 1.0, 0.3333, 0.1641], ["N", 0.0, 0.5, 0.1775], ["N", 0.1667, 0.8333, 0.1775], ["N", 0.0, 0.0, 0.1775], ["N", 0.1667, 0.3333, 0.1775], ["N", 0.3333, 0.6667, 0.1775], ["N", 0.3333, 0.1667, 0.1775], ["N", 0.5, 0.5, 0.1775], ["N", 0.6667, 0.8333, 0.1775], ["N", 0.5, 0.0, 0.1775], ["N", 0.6667, 0.3333, 0.1775], ["N", 0.8333, 0.6667, 0.1775], ["N", 0.8333, 0.1667, 0.1775], ["Ga", 0.0, 0.5, 0.2187], ["Ga", 0.1667, 0.8333, 0.2187], ["Ga", 0.0, 0.0, 0.2187], ["Ga", 0.1667, 0.3333, 0.2187], ["Ga", 0.3333, 0.6667, 0.2187], ["Ga", 0.3333, 0.1667, 0.2187], ["Ga", 0.5, 0.5, 0.2187], ["Ga", 0.6667, 0.8333, 0.2187], ["Ga", 0.5, 0.0, 0.2187], ["Ga", 0.6667, 0.3333, 0.2187], ["Ga", 0.8333, 0.6667, 0.2187], ["Ga", 0.8333, 0.1667, 0.2187], ["N", 0.1667, 0.6667, 0.2322], ["N", 0.3333, 1.0, 0.2322], ["N", 0.1667, 0.1667, 0.2322], ["N", 0.3333, 0.5, 0.2322], ["N", 0.5, 0.8333, 0.2322], ["N", 0.5, 0.3333, 0.2322], ["N", 0.6667, 0.6667, 0.2322], ["N", 0.8333, 1.0, 0.2322], ["N", 0.6667, 0.1667, 0.2322], ["N", 0.8333, 0.5, 0.2322], ["N", 0.0, 0.8333, 0.2322], ["N", 1.0, 0.3333, 0.2322], ["H", 0.3333, 1.0, 0.2537], ["H", 0.1667, 0.1667, 0.2537], ["H", 0.3333, 0.5, 0.2537], ["H", 0.5, 0.8333, 0.2537], ["H", 0.6667, 0.6667, 0.2537], ["H", 0.6667, 0.1667, 0.2537], ["H", 0.8333, 0.5, 0.2537], ["H", 0.0, 0.8333, 0.2537], ["H", 1.0, 0.3333, 0.2537], ["Nd", 0.0192, 0.6662, 0.9301], ["Ti", 0.9333, 0.2677, 0.6995], ["O", 0.5957, 0.7512, 0.964], ["Ti", 0.5054, 0.3594, 0.6504], ["O", 0.6582, 0.346, 0.6309], ["O", 0.7424, 0.683, 0.8779], ["O", 0.0323, 0.4827, 0.6296], ["O", 0.4311, 0.4627, 0.7348], ["Ti", 0.5142, 0.8081, 0.7068], ["Ti", 0.5956, 0.6271, 0.7434], ["O", 0.8703, 0.1787, 0.7326], ["O", 0.6772, 0.9382, 0.6821], ["O", 0.4574, 0.943, 0.7072], ["O", 0.1793, 0.9006, 0.6297], ["O", 0.5335, 0.2544, 0.9043], ["O", 0.3754, 0.6723, 0.6879], ["Nd", 0.6065, 0.8783, 0.871], ["O", 0.6618, 0.4867, 0.678], ["O", 0.949, 0.8179, 0.7347], ["O", 0.6574, 0.9401, 0.9174], ["Nd", 0.4323, 0.7931, 0.9381], ["O", 0.8557, 0.9776, 0.8689], ["O", 0.2097, 0.5412, 0.9237], ["Ti", 0.0637, 0.8236, 0.7045], ["Ti", 0.013, 0.3573, 0.9408], ["O", 0.3299, 0.3536, 0.9048], ["O", 0.6631, 0.7437, 0.7117], ["O", 0.7781, 0.3329, 0.8272], ["O", 0.1687, 0.2787, 0.7482], ["O", 0.1982, 0.8027, 0.9597], ["Nd", 0.9605, 0.4407, 0.8627], ["O", 0.0391, 0.4778, 0.7608], ["Ti", 0.3262, 0.2774, 0.7551], ["O", 0.8411, 0.6639, 0.6305], ["Ti", 0.0022, 0.1495, 0.8777], ["Nd", 0.2968, 0.8438, 0.6609], ["O", 0.4907, 0.6533, 0.9068], ["O", 0.0602, 0.6886, 0.6823], ["O", 0.8186, 0.652, 0.9567], ["O", 0.71, 0.303, 0.7645], ["O", 0.7954, 0.3116, 0.6903], ["Nd", 0.1704, 0.1043, 0.6595], ["O", 0.0714, 0.677, 0.8765], ["O", 0.7519, 0.6025, 0.8196], ["O", 0.0686, 0.4893, 0.8194], ["O", 0.0046, 0.8631, 0.9138], ["Ti", 0.6345, 0.6054, 0.8468], ["O", 0.5677, 0.715, 0.8341], ["Nd", 0.1438, 0.1212, 0.933], ["O", 0.9509, 0.8788, 0.6811], ["Ti", 0.3559, 0.9794, 0.7346], ["O", 0.4863, 0.17, 0.8269], ["O", 0.2286, 0.9785, 0.6917], ["O", 0.1421, 0.3152, 0.9604], ["O", 0.6573, 0.7346, 0.7749], ["Ti", 0.066, 0.0908, 0.7904], ["O", 0.161, 0.2845, 0.6292], ["O", 0.6702, 0.1205, 0.8704], ["Nd", 0.8762, 0.9708, 0.7185], ["Ti", 0.3162, 0.5165, 0.8978], ["Nd", 0.3832, 0.2095, 0.8694], ["O", 0.0168, 0.4985, 0.9632], ["O", 0.0985, 0.4332, 0.6964], ["Ti", 0.2691, 0.7879, 0.8642], ["O", 0.2398, 0.9396, 0.8568], ["O", 0.986, 0.1509, 0.6838], ["O", 0.6816, 0.8493, 0.6283], ["O", 0.3438, 0.2166, 0.9607], ["O", 0.8173, 0.1457, 0.6298], ["O", 0.4172, 0.1833, 0.7363], ["O", 0.4665, 0.7343, 0.742], ["O", 0.9925, 0.1926, 0.9141], ["O", 0.297, 0.6103, 0.7868], ["Nd", 0.5175, 0.8238, 0.7913], ["O", 0.3223, 0.687, 0.6302], ["Nd", 0.2668, 0.4476, 0.8237], ["O", 0.4005, 0.3675, 0.7883], ["O", 0.9587, 0.9819, 0.9614], ["Nd", 0.6195, 0.3854, 0.7969], ["Nd", 0.5247, 0.3963, 0.9353], ["O", 0.2228, 0.0944, 0.7752], ["Nd", 0.8855, 0.7648, 0.7808], ["O", 0.9095, 0.9999, 0.7699], ["Nd", 0.2452, 0.5156, 0.7352], ["Nd", 0.8695, 0.495, 0.657], ["Nd", 0.9934, 0.8549, 0.8654], ["Nd", 0.2223, 0.4811, 0.6537], ["O", 0.4985, 0.5077, 0.6325], ["O", 0.379, 0.2883, 0.678], ["O", 0.4745, 0.4285, 0.8477], ["Ti", 0.6761, 0.9964, 0.6456], ["O", 0.1914, 0.8249, 0.7347], ["O", 0.2753, 0.5819, 0.8649], ["O", 0.3802, 0.8336, 0.8321], ["O", 0.1398, 0.1038, 0.8798], ["O", 0.5149, 0.9861, 0.632], ["Ti", 0.1224, 0.5981, 0.7893], ["Nd", 0.6406, 0.3465, 0.7206], ["Nd", 0.2744, 0.9617, 0.8065], ["O", 0.4144, 0.9541, 0.7693], ["O", 0.0771, 0.2437, 0.8054], ["Nd", 0.7839, 0.8255, 0.9303], ["O", 0.8549, 0.2154, 0.9604], ["O", 0.6816, 0.0526, 0.8098], ["Ti", 0.6456, 0.1555, 0.8345], ["O", 0.3685, 0.1995, 0.6287], ["O", 0.3886, 0.8524, 0.8928], ["O", 0.653, 0.3247, 0.9596], ["O", 0.6981, 0.5415, 0.7518], ["O", 0.0857, 0.7396, 0.7954], ["Nd", 0.6769, 0.1668, 0.9256], ["O", 0.5236, 0.0056, 0.9602], ["Nd", 0.8741, 0.2486, 0.7786], ["O", 0.0683, 0.3129, 0.8597], ["O", 0.0391, 0.9527, 0.816], ["O", 0.9097, 0.3897, 0.9122], ["Nd", 0.7203, 0.7138, 0.6625]]}, "definitions": "The barrier for holes is the channel's valence edge less the insulator's, and that for electrons is the insulator's conduction edge less the channel's. By our own rule, the glass's valence edge passes over one filled level for every 20 anions, which in oxides usually puts it 0.2 to 0.7 eV under the highest, and with nitrogen can put it further. Its conduction edge passes over up to as many empty levels that are spread over fewer than ten atoms.", "run_times": ["r²SCAN and HSE06 on the channel's crystal in our DFT code (4 atoms): 11 s on 16 vCPUs (Intel Xeon).", "melt, quench and vibrations of the glass with PET-MAD, 6 runs (100 atoms): 1,339 to 1,452 s each on 4 vCPUs (AMD EPYC).", "r²SCAN relaxation of the glass in our DFT code, 6 runs (100 atoms): 347 to 812 s each on 16 vCPUs (AMD EPYC, Intel Xeon).", "levels of the glass in our DFT code, once with HSE06 and twice with dielectric-dependent PBE0, 6 runs (100 atoms): 278 to 523 s each on 16 vCPUs (AMD EPYC, Intel Xeon).", "melt and quench of the insulator on the channel with PET-MAD, 10 runs (285 atoms): 710 to 1,523 s each on 16 vCPUs (AMD EPYC, Intel Xeon).", "r²SCAN relaxation of the stack in our DFT code, 10 runs (375 atoms): 509 to 1,657 s each on 16 vCPUs (AMD EPYC, Intel Xeon)."]}